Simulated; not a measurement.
{"step": "SiH3Cl* → SiH3* + Cl*", "face": "CoSi₂(111)", "about": "Part of a network of reactions for the thermal atomic layer deposition of CoSi2 on itself. The slab was cut from the crystal at rev-vdW-DF2's lattice (a = 5.349 Å), and is 10.7 Å thick, with its lowest 50% of atoms held and Si outermost. In rev-vdW-DF2 it had the lowest surface energy of 18 endings of 9 low-index faces that aren't polar, each in its smallest cell, at chemical potentials midway between those of the film's equilibria with its two neighbouring solids. In rev-vdW-DF2's tests of this slab with Cl, CO and an adatom, a finer k-mesh than the energies' moved an energy of adsorption by up to 0.02 eV (1.6%), a wider cell (where the site was the same) by 0.01 eV (1.2%), and more held layers by 0.09 eV (7.5%), where the percentages are of those energies' mean size.", "method": "Plane-wave PAW DFT in our DFT code. rev-vdW-DF2 made the structures and vibrations, from starts that learned potentials proposed, and r²SCAN+rVV10, optB88-vdW and RPBE are single points on those structures. optB88-vdW is close kin to rev-vdW-DF2, so their agreement shows little, and RPBE has no dispersion, so it binds large fragments too weakly. A star marks what is adsorbed. Each fragment is alone in its cell on a clean face, where a film that grows is crowded and rough. Energies are electronic, with no zero-point energy unless they say so. The slab is Co36Si72, with its lowest 54 atoms held, in a cell of 1.12 nm² by 30 Å, with a dipole correction. Its k-mesh is 2×2 shifted for structures and 3×3 shifted for energies, which are extrapolated from a Gaussian smearing of 0.2 eV. Each energy had a search for lower electronic states. rev-vdW-DF2's also tested for a magnet, and the other methods have spin only where it found one. Wavenumbers are with the slab held still, so by the reduced mass the stretch of a bond to one of its atoms is too low, by up to about half where that atom is much the lighter. Reactants and products are each at their lowest found, and apart, from runs that aren't among those timed here. For a metal complex that any cycle doses, a whole silane, H2, O2, O3 and N2O, that is only among the forms in which it lands from the gas. Free molecules and solids were relaxed in rev-vdW-DF2 too, in cells and meshes of their own, and each method has one cutoff for them and the slab. Atoms count as bonded within 1.22 times the sum of their covalent radii plus 0.1 Å, and hollows of different stacking aren't told apart.", "search": "The learned potential PET-MAD began 18 scans and 40 guesses with the bonds half made, and refined the lowest, which it also tried at 24 other places. Another learned potential climbed from 32 copies of the lowest tops. DFT tried 3 of the lowest paths, and a lower one may exist. Moves between sites and conformers are taken to be faster than the step. One calculator jumped between all these structures, which is the likely cause of any warning on its trajectory's energy.", "known_errors": ["Against 15 barriers of small molecules on Ru, Rh, Ir and NiAl, derived from measurements (three are those of functionals that match molecular beams, one of them RPBE), the mean absolute error was 0.41 eV (46% of the mean size) in rev-vdW-DF2, 0.50 (55%) in r²SCAN+rVV10, 0.35 (39%) in optB88-vdW and 0.16 (18%) in RPBE. On average rev-vdW-DF2 put the 7 from the gas 0.56 eV (77%) too low, the 5 splittings on the surface 0.29 eV (31%) too low and the 3 recombinations 0.28 eV (22%) too high. In rev-vdW-DF2, 29 differences between them of over 0.2 eV (0.87 on average) were 58% off, and 86% had the right sign. So rev-vdW-DF2 missed our pass mark (0.2 eV and 25%, with differences under 50% off and 85% right in sign). RPBE met it. Trends between faces are barely tested. No measured case had a halogen, a precursor or a large ligand, or was on Mo or a silicide.", "A random 162 steps were searched again on PET-MAD alone, about three times as hard and from another seed. In rev-vdW-DF2 its top was over 0.1 eV lower (about 14% of a typical barrier) in 24, and that much higher in 11. Only 10 of the lower ones were converged saddles that lead to the products, and those were at most 0.5 eV lower.", "As a test of the program alone, VASP made r²SCAN+rVV10 single points on the same structures for 1099 steps of smaller fragments without spin. Its barriers differed from our DFT code's by a mean 0.004 eV (0.6% of their mean size), and by at most 0.03."], "outcome": "The top is a saddle that was converged on DFT's forces, with a negative curvature along its mode. DFT relaxations from its two sides gave the structures before and after it. Those could stop at 0.05 eV/Å, so either may be a shelf and no true minimum.", "top_above_the_reactants_eV": {"rev-vdW-DF2": 0.76, "r²SCAN+rVV10": 0.8, "optB88-vdW": 0.83, "RPBE": 1.0, "range": "0.24 eV, 28% of their mean size (0.07 eV without RPBE)"}, "top_above_the_free_molecule_eV": {"rev-vdW-DF2": 0.46, "r²SCAN+rVV10": 0.5, "optB88-vdW": 0.47, "RPBE": 1.14, "range": "0.68 eV, 106% of their mean size (0.04 eV without RPBE)", "signs": "agree"}, "reaction_energy_eV": {"rev-vdW-DF2": -0.78, "r²SCAN+rVV10": -1.03, "optB88-vdW": -0.62, "RPBE": -0.46, "range": "0.57 eV, 79% of their mean size (0.41 eV without RPBE)", "signs": "agree"}, "rates": {"about": "By transition-state theory, at kT/h over the highest in free energy of the top and the two sides, with no tunnelling, diffusion or count of equivalent paths. Where two fragments meet, a constant is per site, and is to be multiplied by both coverages. The adsorbate's atoms vibrate harmonically on a rigid slab, with imaginary modes and those under 50 cm⁻¹ raised to that, which understates the entropy of what is loosely bound.", "°C": [200, 300, 400], "forward": {"rev-vdW-DF2_zero_point_change_to_the_top_eV": -0.03, "rev-vdW-DF2_prefactor_over_the_top_at_300_°C_per_s": "6.0e+11", "log10_rate_constant_per_s": {"rev-vdW-DF2": [4.1, 5.4, 6.4], "r²SCAN+rVV10": [3.6, 5.1, 6.1], "optB88-vdW": [3.3, 4.8, 5.8], "RPBE": [1.5, 3.3, 4.6], "range": [2.6, 2.1, 1.8], "range_without_RPBE": [0.8, 0.6, 0.6]}}, "backward": {"rev-vdW-DF2_zero_point_change_to_the_top_eV": 0.0, "rev-vdW-DF2_prefactor_over_the_top_at_300_°C_per_s": "1.5e+13", "log10_rate_constant_per_s": {"rev-vdW-DF2": [-3.1, -0.3, 1.7], "r²SCAN+rVV10": [-6.3, -2.9, -0.5], "optB88-vdW": [-2.2, 0.5, 2.4], "RPBE": [-2.4, 0.4, 2.3], "range": [4.1, 3.4, 2.9], "range_without_RPBE": [4.1, 3.4, 2.9]}}, "from_the_gas": {"about": "Of an ideal gas that is trapped at every collision, and then either leaves or takes this step, on 15 sites a nm².", "collisions_per_site_and_s_at_10_Pa": [9900.0, 9000.0, 8300.0], "log10_chance_per_collision": {"rev-vdW-DF2": [-8.3, -7.3, -6.5], "r²SCAN+rVV10": [-8.7, -7.6, -6.8], "optB88-vdW": [-8.4, -7.3, -6.6], "RPBE": [-15.5, -13.2, -11.6], "range": [7.2, 5.9, 5.1], "range_without_RPBE": [0.4, 0.3, 0.3]}}}, "in_rev-vdW-DF2": {"apart": {"SiH3Cl*": "no bond to the slab", "Cl*": "Cl to 1 Co and 1 Si", "SiH3*": "Si to 1 Co and 3 Si"}, "along_the_path": {"before": {"eV_against_the_top_on_the_structures_mesh": -0.75, "parting_Si1–Cl5_Å": 2.07, "bonded": "no bond to the slab"}, "top": {"eV_against_the_top_on_the_structures_mesh": 0.0, "parting_Si1–Cl5_Å": 2.31, "bonded": "Cl to 1 Si"}, "after": {"eV_against_the_top_on_the_structures_mesh": -1.29, "parting_Si1–Cl5_Å": 3.32, "bonded": "Si to 1 Co and 2 Si; Cl to 1 Si"}}, "at_the_top": {"bonds_to_the_slab_Å": {"Cl5–Si(s)": [2.46]}, "own_bonds_Å": {"Si1–H2": 1.5, "Si1–H3": 1.49, "Si1–H4": 1.49, "Si1–Cl5": 2.31}, "bader_charge_e": -0.19, "bader_charges_e": {"Si1": 2.4, "H2": -0.65, "H3": -0.63, "H4": -0.64, "Cl5": -0.67}, "work_function_eV": {"clean": 5.15, "with_it": 5.03}, "largest_move_of_a_slab_atom_Å": 0.04, "wavenumbers_cm-1": "206i 42 57 77 152 207 261 533 596 828 880 956 2009 2140 2164", "structure_Å": "Si1 0.00 0.00 2.51; H2 1.24 0.51 1.81; H3 0.51 -0.85 3.62; H4 -0.77 1.17 3.00; Cl5 -1.83 -1.39 2.36; Si(s) -2.53 -1.60 0.01"}}, "notes": ["SiH3Cl* is taken as it lands from the gas, with no full bond from its Si to the slab. A form with one may be much lower, and may be the one in which it lands on another face.", "In RPBE the reactant lies above the free molecule at this structure, so that method's rates here mean little."], "run_times": ["a search for a fragment's poses with the learned potential PET-MAD (113 atoms): 279 s on 16 vCPUs (AMD EPYC).", "a search for a step's saddles with the learned potential PET-MAD (113 atoms): 2,504 s on 16 vCPUs (AMD EPYC).", "rev-vdW-DF2 search for a saddle and its ends in our DFT code, with the learned potential PET-MAD choosing the steps, 2 runs (113 atoms): 757 to 954 s each on 16 vCPUs (AMD EPYC).", "rev-vdW-DF2 relaxation of a slab in our DFT code (108 atoms): 32 s on 16 vCPUs (AMD EPYC).", "rev-vdW-DF2 single point on a slab in our DFT code, with a search for lower electronic states, 3 runs (108 to 113 atoms): 27 to 418 s each on 16 vCPUs (AMD EPYC).", "r²SCAN+rVV10 single point on a slab in our DFT code, with a search for lower electronic states, 2 runs (108 to 113 atoms): 159 to 247 s each on 16 vCPUs (AMD EPYC).", "optB88-vdW single point on a slab in our DFT code, with a search for lower electronic states, 2 runs (108 to 113 atoms): 43 to 94 s each on 16 vCPUs (AMD EPYC).", "RPBE single point on a slab in our DFT code, with a search for lower electronic states, 2 runs (108 to 113 atoms): 38 to 58 s each on 16 vCPUs (AMD EPYC).", "searches for saddles and their ends with a learned potential, and not DFT (113 atoms): 18 s on one shared H100.", "rev-vdW-DF2 force constants of an adsorbate by finite differences in our DFT code (113 atoms): 704 s on 16 vCPUs (AMD EPYC)."]}